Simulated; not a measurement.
{"series": "Guests making the same hops into vacancies of amorphous Ti₃₅Si₂₂N₄₃: hop 3, between sites of Ti", "what_changes": "the guest", "about": "These values are gathered from the members' own records, and the series may have further members that aren't given here. A pair of members is compared in the methods that have both. The methods disagree on it if two put it in opposite orders, each by more than any stated margin, and it's otherwise too close to tell if one is within that margin. Signs are counted likewise. A percentage is null where the mean size is within the margin. Agreement between methods doesn't show that they're right.", "quantities": [{"quantity": "the energy of putting the guest on that site, against both elements, in eV", "methods_and_checks": ["Plane-wave PAW DFT, on paths that a learned potential proposed, in cells of 100 to 120 atoms that learned potentials quenched. The other methods are single points on them, and PBEsol's and RPBE's are scaled to their own volumes. This sort of host hasn't been checked. In metallic glasses, changes between guests in the main method's mean activation over the host's own atom missed those in measured activation energies of diffusion by 105% of their size. Sites differ, and one guest's barriers in one host scatter by a median 60% of their mean."], "members": [{"member": "Li"}, {"member": "Be"}, {"member": "B"}, {"member": "Na"}, {"member": "Mg"}, {"member": "Al"}, {"member": "Si"}, {"member": "P"}, {"member": "K"}, {"member": "V"}, {"member": "Cr"}, {"member": "Mn"}, {"member": "Fe"}, {"member": "Co"}, {"member": "Ni"}, {"member": "Cu"}, {"member": "Zn"}, {"member": "Ga"}, {"member": "Ge"}, {"member": "Y"}, {"member": "Zr"}, {"member": "Nb"}, {"member": "Mo"}, {"member": "Ru"}, {"member": "Rh"}, {"member": "Pd"}, {"member": "Ag"}, {"member": "In"}, {"member": "Sn"}, {"member": "Sb"}, {"member": "La"}, {"member": "Hf"}, {"member": "Ta"}, {"member": "W"}, {"member": "Re"}, {"member": "Ir"}, {"member": "Pt"}, {"member": "Au"}, {"member": "Bi"}]}, {"quantity": "the guest's binding to the vacancy, positive where they attract, in eV", "methods_and_checks": ["Plane-wave PAW DFT, on paths that a learned potential proposed, in cells of 100 to 120 atoms that learned potentials quenched. The other methods are single points on them, and PBEsol's and RPBE's are scaled to their own volumes. This sort of host hasn't been checked. In metallic glasses, changes between guests in the main method's mean activation over the host's own atom missed those in measured activation energies of diffusion by 105% of their size. Sites differ, and one guest's barriers in one host scatter by a median 60% of their mean."], "members": [{"member": "Li"}, {"member": "Be"}, {"member": "B"}, {"member": "Na"}, {"member": "Mg"}, {"member": "Al"}, {"member": "Si"}, {"member": "P"}, {"member": "K"}, {"member": "V"}, {"member": "Cr"}, {"member": "Mn"}, {"member": "Fe"}, {"member": "Co"}, {"member": "Ni"}, {"member": "Cu"}, {"member": "Zn"}, {"member": "Ga"}, {"member": "Ge"}, {"member": "Y"}, {"member": "Zr"}, {"member": "Nb"}, {"member": "Mo"}, {"member": "Ru"}, {"member": "Rh"}, {"member": "Pd"}, {"member": "Ag"}, {"member": "In"}, {"member": "Sn"}, {"member": "Sb"}, {"member": "La"}, {"member": "Hf"}, {"member": "Ta"}, {"member": "W"}, {"member": "Re"}, {"member": "Ir"}, {"member": "Pt"}, {"member": "Au"}, {"member": "Bi"}]}, {"quantity": "the hop's barrier, in eV", "methods_and_checks": ["Plane-wave PAW DFT, on paths that a learned potential proposed, in cells of 100 to 120 atoms that learned potentials quenched. The other methods are single points on them, and PBEsol's and RPBE's are scaled to their own volumes. This sort of host hasn't been checked. In metallic glasses, changes between guests in the main method's mean activation over the host's own atom missed those in measured activation energies of diffusion by 105% of their size. Sites differ, and one guest's barriers in one host scatter by a median 60% of their mean."]}, {"quantity": "the energy of forming the vacancy beside the guest and making the hop, over that for the host's own atom, in eV", "methods_and_checks": ["Plane-wave PAW DFT, on paths that a learned potential proposed, in cells of 100 to 120 atoms that learned potentials quenched. The other methods are single points on them, and PBEsol's and RPBE's are scaled to their own volumes. This sort of host hasn't been checked. In metallic glasses, changes between guests in the main method's mean activation over the host's own atom missed those in measured activation energies of diffusion by 105% of their size. Sites differ, and one guest's barriers in one host scatter by a median 60% of their mean."]}]}